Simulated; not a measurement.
{"material": "amorphous SiO₂/largely crystalline HfO₂ with an oxide layer of 75% In and 25% Mg", "family": "dipole layers between amorphous silica and largely crystalline hafnia", "design": {"dopant": "Mg", "codopant": "In", "share": 75}, "added_cations_1e14_per_cm2": {"In": 5.44, "Mg": 1.81}, "method": "Learned potentials made this structure. NEP89 quenched the two films, and PET-MAD relaxed them, and then, with every mass set to 25 u, melted the middle of the stack at 5000 K, held it at 3200 K for 4.5 ps, cooled it to 1400 K in 9 ps and then to 100 K, and relaxed it. r²SCAN at 500 eV (PAW, Γ point, dipole correction) then relaxed it for up to 12 steps, towards 0.12 eV/Å. Atoms tagged 0 stayed where the potentials put them, and those tagged 2 moved as one body. The undoped stacks' and crystalline oxides' values were calculated beforehand in the DFT code, with the same PAW files. A threshold shift is the vacuum step of a blank, which is the same stack with a layer of HfO₂, less this stack's.", "check_against_measurements": "This method missed its check: for six elements, differences between mean shifts were 0.32 V off, where 0.25 was allowed and predicting no change gives 0.44. That supports a large change's direction, and not its size. The other quantities are unchecked. No measured shift was compared for In.", "limits": "There is no silicon channel, gate metal or fixed charge, and the layer was put at the interface by hand. The potentials have no explicit long-range electrostatics. PET-MAD's energies favour large dipoles more than r²SCAN's do, so it probably exaggerates differences between layers. The slab's free faces can set its gap. The melt's height is fixed by an assumed volume for each oxide, which the added thickness mostly repeats.", "note": "This is one small glass. Its step scatters from glass to glass by 0.6 to 1.2 V, depending on the layer, so only the mean of many is a prediction. A state's shares are as the DFT code divides it among the atoms, and another division would give other shares.", "zero_of_the_shifts": "The blank only adds HfO₂ to HfO₂, which should shift nothing, yet its vacuum step lies 0.26 ± 0.05 V from that of the stack with no layer, for an unknown cause. So the zero of these shifts is unsure by about that much, and those from the blank were mostly more negative than the measured ones.", "threshold_shift_of_all_cells_V": {"mean": -0.276, "standard_error": 0.065, "cells": 128, "mean_from_the_stack_with_no_layer": -0.012}, "r2SCAN": {"vacuum_step_hafnia_less_silica_eV": -3.117, "slab_gap_eV": 1.61, "highest_filled_state_shares": {"Si": 0.04, "O": 0.94, "Hf": 0.0, "In": 0.0, "Mg": 0.01}, "lowest_empty_state_shares": {"Si": 0.02, "O": 0.57, "Hf": 0.07, "In": 0.34, "Mg": 0.0}, "threshold_shift_V": 1.608, "largest_force_left_eV_per_angstrom": 0.144, "dopants": {"In": {"effective_coordination_number": 5.06, "oxygen_bond_angstrom": 2.142, "share_of_its_oxygens_on_Si": 0.27, "share_of_its_oxygens_on_Hf": 0.77}, "Mg": {"effective_coordination_number": 4.15, "oxygen_bond_angstrom": 2.038, "share_of_its_oxygens_on_Si": 1.0, "share_of_its_oxygens_on_Hf": 0.0}}, "Si_O_Si_bridges": 42, "oxygens_on_one_Si": 13, "O_O_bonds": 0}, "structure_from_the_learned_potentials": {"cell_angstrom": [10.5, 10.5, 29.0], "elements": "Si O O O O O O Si O Si O O Si O Si Si O O O O O O O Si O Si Si Si O Si O O Si O Si O O O Si Si O O O O O O Si Si O O O O O O Si Si O O O O O Si Si O O O O Si O Si O Si O Hf Hf O Hf Hf Hf O O Hf Hf O O Hf Hf O Hf O O O O O O O Hf O Hf Hf O O O Hf O O O O O O Hf O O Hf O O O Hf O O O Hf O O O Hf O Hf O O O O O O O Hf Hf O Hf Hf O O O O O In O O O O Mg In O O O O O In O In In Mg In", "tags": "0001010101010001011001101010100111000001011010011110001100101100101111101222212122212212112121222111122122112211111112222221122111212121122121111111111111111111111", "positions_angstrom": [[4.192, 7.309, 6.394], [10.113, 2.678, 7.07], [5.676, 0.878, 5.272], [2.114, 2.525, 13.526], [7.445, 2.252, 6.778], [5.416, 9.066, 13.001], [2.158, 2.069, 6.549], [6.132, 5.066, 10.942], [2.629, 6.923, 6.167], [1.687, 10.38, 11.577], [1.363, 6.406, 8.495], [6.206, 5.689, 12.435], [7.486, 5.762, 8.729], [6.693, 7.176, 8.616], [5.198, 10.013, 6.091], [8.044, 0.369, 9.884], [8.448, 8.192, 6.528], [7.648, 5.315, 10.28], [0.139, 4.017, 12.643], [10.499, 6.681, 6.127], [5.989, 3.708, 5.404], [4.059, 1.932, 10.733], [3.201, 9.835, 11.602], [3.377, 1.341, 7.345], [0.677, 9.18, 11.029], [1.363, 6.176, 6.867], [1.497, 1.199, 14.188], [5.959, 2.256, 6.155], [9.307, 7.491, 10.897], [1.162, 3.162, 7.23], [6.44, 9.789, 7.113], [0.985, 6.49, 11.801], [4.266, 8.663, 11.954], [8.807, 10.3, 11.223], [8.837, 1.728, 7.375], [5.156, 6.067, 6.035], [8.263, 9.516, 8.931], [6.666, 4.734, 7.775], [5.213, 7.354, 9.232], [2.04, 6.576, 12.99], [4.788, 8.552, 5.488], [2.324, 3.639, 11.082], [4.941, 8.335, 10.493], [4.737, 2.256, 7.255], [6.572, 0.895, 10.377], [1.644, 3.34, 8.786], [6.424, 5.077, 6.181], [6.399, 2.32, 14.26], [0.066, 1.624, 14.861], [9.37, 1.86, 17.659], [2.484, 5.052, 13.387], [8.926, 6.031, 8.045], [8.643, 1.626, 8.983], [3.774, 10.405, 6.761], [5.586, 1.962, 11.168], [1.777, 3.784, 12.556], [4.245, 7.67, 7.992], [7.83, 5.786, 5.68], [5.073, 5.858, 10.004], [1.404, 4.589, 6.544], [9.48, 8.696, 13.217], [9.595, 8.912, 11.593], [8.938, 6.659, 6.535], [8.978, 0.225, 6.763], [1.443, 1.278, 10.857], [2.813, 1.052, 8.842], [3.345, 7.463, 12.641], [2.465, 2.298, 9.983], [6.058, 3.492, 10.897], [6.892, 5.362, 13.879], [8.524, 5.162, 13.65], [8.029, 9.513, 7.32], [7.854, 1.707, 19.848], [9.513, 1.638, 23.301], [4.265, 9.471, 22.2], [0.766, 8.032, 23.724], [6.014, 1.636, 23.301], [4.106, 0.556, 16.341], [9.513, 6.887, 23.3], [4.272, 9.79, 20.014], [2.515, 8.355, 21.907], [7.763, 9.474, 22.203], [2.514, 6.884, 23.297], [4.174, 4.535, 20.085], [0.761, 5.592, 23.666], [0.764, 4.221, 22.198], [9.505, 5.793, 19.679], [7.759, 5.594, 23.673], [2.619, 0.555, 19.574], [0.829, 9.75, 19.977], [7.765, 2.786, 23.727], [2.586, 0.674, 15.229], [6.014, 3.107, 21.912], [8.01, 7.076, 19.398], [7.765, 8.036, 23.728], [4.263, 8.033, 23.726], [7.762, 4.224, 22.201], [3.139, 1.726, 17.765], [7.563, 8.704, 18.197], [6.008, 0.676, 19.657], [7.676, 9.705, 20.022], [2.514, 3.104, 21.906], [4.262, 2.783, 23.726], [9.955, 8.194, 15.078], [7.759, 0.345, 23.676], [9.502, 0.385, 21.716], [6.033, 9.992, 18.013], [4.172, 6.963, 19.673], [0.766, 2.783, 23.725], [2.51, 0.38, 21.715], [2.486, 5.857, 19.539], [6.075, 7.339, 17.939], [2.429, 7.068, 17.614], [4.326, 3.235, 18.549], [0.301, 9.616, 16.007], [1.224, 7.061, 14.417], [0.814, 1.744, 19.37], [0.764, 9.471, 22.199], [9.513, 8.359, 21.912], [6.009, 0.384, 21.716], [0.761, 0.342, 23.668], [4.264, 4.222, 22.199], [2.511, 5.63, 21.714], [5.917, 2.049, 18.072], [10.298, 7.146, 16.813], [6.014, 6.884, 23.3], [6.008, 5.633, 21.714], [6.05, 5.976, 19.526], [4.247, 1.849, 20.027], [2.548, 9.715, 17.975], [4.264, 0.342, 23.671], [0.761, 4.46, 19.979], [6.015, 8.358, 21.912], [7.985, 2.078, 14.772], [9.502, 5.634, 21.715], [0.588, 3.342, 18.116], [9.543, 0.595, 19.582], [9.514, 3.109, 21.912], [2.514, 1.635, 23.299], [0.824, 8.586, 18.083], [4.264, 5.591, 23.67], [8.016, 9.123, 15.884], [7.716, 4.612, 20.114], [2.465, 4.383, 18.03], [9.416, 4.463, 18.162], [4.257, 8.383, 18.105], [1.194, 0.029, 13.126], [4.539, 9.104, 16.057], [6.009, 1.8, 12.779], [6.69, 6.577, 14.896], [0.698, 7.262, 10.0], [9.127, 0.587, 15.991], [5.916, 4.568, 18.134], [0.669, 7.033, 19.485], [6.266, 3.948, 14.408], [5.436, 1.539, 15.305], [9.469, 9.603, 18.181], [1.474, 5.867, 16.185], [0.537, 4.049, 16.062], [7.657, 3.238, 18.405], [6.083, 8.496, 14.817], [9.597, 5.736, 11.942], [9.687, 3.506, 14.421]]}, "structure_after_r2SCAN": {"cell_angstrom": [10.5, 10.5, 29.0], "elements": "Si O O O O O O Si O Si O O Si O Si Si O O O O O O O Si O Si Si Si O Si O O Si O Si O O O Si Si O O O O O O Si Si O O O O O O Si Si O O O O O Si Si O O O O Si O Si O Si O Hf Hf O Hf Hf Hf O O Hf Hf O O Hf Hf O Hf O O O O O O O Hf O Hf Hf O O O Hf O O O O O O Hf O O Hf O O O Hf O O O Hf O O O Hf O Hf O O O O O O O Hf Hf O Hf Hf O O O O O In O O O O Mg In O O O O O In O In In Mg In", "tags": "0001010101010001011001101010100111000001011010011110001100101100101111101222212122212212112121222111122122112211111112222221122111212121122121111111111111111111111", "positions_angstrom": [[4.192, 7.309, 6.394], [10.113, 2.678, 7.07], [5.676, 0.878, 5.272], [1.962, 2.56, 13.423], [7.445, 2.252, 6.778], [5.136, 9.098, 12.882], [2.158, 2.069, 6.549], [6.026, 4.936, 10.796], [2.629, 6.923, 6.167], [1.462, 10.406, 11.426], [1.363, 6.406, 8.495], [6.009, 5.324, 12.369], [7.486, 5.762, 8.729], [6.693, 7.176, 8.616], [5.198, 10.013, 6.091], [7.96, 0.383, 9.817], [8.448, 8.192, 6.528], [7.605, 5.264, 10.284], [0.042, 3.894, 12.268], [10.499, 6.681, 6.127], [5.989, 3.708, 5.404], [3.944, 1.836, 10.774], [2.938, 9.776, 11.406], [3.377, 1.341, 7.345], [0.432, 9.225, 10.88], [1.363, 6.176, 6.867], [1.458, 1.161, 14.049], [5.959, 2.256, 6.155], [9.123, 7.499, 10.689], [1.162, 3.162, 7.23], [6.44, 9.789, 7.113], [0.801, 6.429, 11.545], [4.015, 8.655, 11.826], [8.612, 10.344, 11.214], [8.837, 1.728, 7.375], [5.156, 6.067, 6.035], [8.263, 9.516, 8.931], [6.666, 4.734, 7.775], [5.213, 7.354, 9.232], [1.748, 6.589, 12.802], [4.788, 8.552, 5.488], [2.422, 3.666, 11.018], [4.842, 8.327, 10.46], [4.737, 2.256, 7.255], [6.432, 0.831, 10.151], [1.644, 3.34, 8.786], [6.424, 5.077, 6.181], [6.481, 2.246, 13.972], [0.124, 1.565, 14.912], [8.912, 1.917, 17.224], [2.206, 5.088, 13.317], [8.926, 6.031, 8.045], [8.643, 1.626, 8.983], [3.774, 10.405, 6.761], [5.502, 1.949, 10.908], [1.683, 3.781, 12.393], [4.245, 7.67, 7.992], [7.83, 5.786, 5.68], [5.028, 5.868, 9.961], [1.404, 4.589, 6.544], [9.162, 8.612, 13.029], [9.362, 8.902, 11.432], [8.938, 6.659, 6.535], [8.978, 0.225, 6.763], [1.298, 1.338, 10.749], [2.813, 1.052, 8.842], [3.092, 7.457, 12.532], [2.429, 2.297, 9.942], [5.905, 3.423, 10.38], [6.927, 5.225, 13.704], [8.51, 5.068, 13.339], [8.029, 9.513, 7.32], [7.325, 1.847, 19.32], [9.016, 1.768, 22.798], [3.768, 9.601, 21.697], [0.269, 8.162, 23.221], [5.517, 1.766, 22.798], [4.187, 0.601, 16.056], [9.016, 7.017, 22.797], [3.818, 9.889, 19.517], [2.018, 8.485, 21.404], [7.266, 9.604, 21.7], [2.017, 7.014, 22.794], [3.677, 4.615, 19.604], [0.263, 5.722, 23.163], [0.267, 4.351, 21.695], [9.045, 5.886, 19.124], [7.262, 5.724, 23.17], [2.127, 0.63, 19.061], [0.276, 9.86, 19.528], [7.268, 2.916, 23.224], [2.686, 0.592, 14.863], [5.517, 3.237, 21.409], [7.54, 7.176, 18.946], [7.268, 8.165, 23.224], [3.766, 8.162, 23.223], [7.265, 4.354, 21.698], [2.772, 1.678, 17.302], [7.095, 8.782, 17.757], [5.521, 0.808, 19.187], [7.19, 9.835, 19.548], [2.017, 3.234, 21.403], [3.765, 2.913, 23.222], [9.307, 7.859, 14.822], [7.262, 0.475, 23.173], [9.005, 0.515, 21.213], [5.583, 10.115, 17.538], [3.715, 7.033, 19.241], [0.269, 2.913, 23.222], [2.012, 0.51, 21.212], [2.015, 5.938, 19.076], [5.602, 7.422, 17.478], [1.976, 7.107, 17.22], [3.784, 3.313, 18.062], [-0.16, 9.298, 15.636], [0.783, 7.033, 14.133], [0.369, 1.821, 18.89], [0.267, 9.601, 21.696], [9.015, 8.489, 21.409], [5.512, 0.514, 21.212], [0.263, 0.472, 23.165], [3.767, 4.352, 21.696], [2.013, 5.76, 21.211], [5.353, 2.099, 17.469], [9.798, 6.955, 16.634], [5.517, 7.014, 22.797], [5.511, 5.763, 21.211], [5.585, 6.046, 19.04], [3.781, 1.962, 19.568], [2.002, 9.694, 17.611], [3.767, 0.471, 23.168], [0.259, 4.541, 19.452], [5.518, 8.487, 21.409], [8.062, 1.852, 14.274], [9.004, 5.764, 21.212], [0.05, 3.384, 17.619], [9.06, 0.723, 19.104], [9.016, 3.238, 21.409], [2.017, 1.765, 22.795], [0.32, 8.598, 17.673], [3.766, 5.72, 23.167], [7.596, 9.02, 15.622], [7.227, 4.712, 19.605], [2.011, 4.434, 17.537], [8.877, 4.493, 17.664], [3.732, 8.427, 17.676], [0.96, 0.079, 12.965], [4.193, 9.086, 15.711], [6.075, 2.02, 12.457], [6.895, 6.597, 14.573], [0.544, 7.37, 9.835], [8.993, 0.448, 15.63], [5.394, 4.626, 17.651], [0.233, 7.116, 19.153], [6.442, 3.84, 14.46], [5.579, 1.31, 14.904], [8.991, 9.742, 17.714], [1.156, 5.832, 15.797], [0.138, 4.082, 15.676], [7.129, 3.32, 17.82], [5.762, 8.339, 14.609], [9.44, 5.624, 11.56], [9.632, 3.3, 14.005]]}, "run_times": ["melt and quench of 2 cells with the learned potential PET-MAD, 64 runs (163 atoms): 2,043 to 5,865 s each on 4 vCPUs (AMD EPYC, Intel Xeon).", "r²SCAN relaxation, 128 runs (163 atoms): 87 to 713 s each on 16 vCPUs (AMD EPYC, Intel Xeon).", "HSE06 single point, 4 runs (163 atoms): 634 to 851 s each on 16 vCPUs (AMD EPYC, Intel Xeon)."]}